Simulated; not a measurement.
{"formula": "KInSe2", "space_group": "C2/c", "property": "relaxed structure and ground state", "method": {"name": "PBE", "program": "dft", "in_general": "The crystal is relaxed with density functional theory in a plane-wave PAW code, using PBE, a GGA functional, with spin. DFT starts from a learned potential's guess (PET-MAD or PET-OMat) where that lies near the starting structure, and from the starting structure too where the guess goes far. A few collinear magnetic orders are tried wherever a moment survives, and the relaxation keeps the starting symmetry unless such an order lowers it. All this is at 0 K, for perfectly ordered crystals, without zero-point energy, spin–orbit coupling, a Hubbard U or long-range dispersion forces."}, "values": {"volume_Å3_per_atom": 33.47, "density_g_per_cm3": 3.87, "formation_energy_eV_per_atom": -0.917, "band_gap_eV": 1.46, "least_direct_gap_eV": 1.46, "magnetic_order": "none"}, "structure": {"cell": {"a": 11.668, "b": 11.683, "c": 15.939, "beta": 99.59}, "sites": [["K", "8f", 0.0177, 0.1702, 0.3874], ["K", "8f", 0.2309, 0.4201, 0.1206], ["In", "8f", 0.0996, 0.1916, 0.6535], ["In", "8f", 0.1477, 0.4397, 0.8398], ["Se", "4e", 0, 0.4201, 0.25], ["Se", "4e", 0, 0.9456, 0.25], ["Se", "8f", 0.065, 0.3025, 0.9448], ["Se", "8f", 0.1927, 0.0509, 0.5557], ["Se", "8f", 0.2393, 0.179, 0.2612]], "relaxed_in": "PBE", "starting_structure": "a measured one from the Crystallography Open Database", "before_relaxation": {"space_group": "C2/c", "cell": {"a": 11.414, "b": 11.41, "c": 15.586, "beta": 100.6}, "sites": [["K", "8f", 0.0329, 0.1867, 0.3866], ["K", "8f", 0.2174, 0.4385, 0.1175], ["In", "8f", 0.1005, 0.1884, 0.656], ["In", "8f", 0.1477, 0.4368, 0.8438], ["Se", "4e", 0, 0.425, 0.25], ["Se", "4e", 0, 0.9499, 0.25], ["Se", "8f", 0.0493, 0.3126, 0.9466], ["Se", "8f", 0.2007, 0.0619, 0.5547], ["Se", "8f", 0.2372, 0.1881, 0.2497]]}}, "measured": ["Measured at an unlisted temperature: a = 11.414 Å, b = 11.410 Å, c = 15.586 Å and β = 100.60° (Hua Hsueh Hsueh Pao 58, 1005, 2000; COD 1526917). The relaxed volume is 7.4% larger. In the measured cell, the relaxed fractional coordinates put every atom within 0.26 Å of its measured place."], "notes_on_the_results": {"notes": ["Relaxed KInSe₂: space group C2/c, 32 atoms in the primitive cell, 33.47 Å³ per atom, 3.87 g/cm³", "Neighbours: K1 has 7 Se at 3.37 to 3.78 Å. K2 has 7 Se at 3.42 to 3.79 Å. In1 and In2 have 4 Se at 2.61 to 2.64 Å [InSe₄ tetrahedron, angles 101 to 117°]. Se1, Se2 and Se5 have 2 In at 2.61 to 2.64 Å (103 to 105° apart) and 4 K at 3.40 to 3.66 Å. Se3 and Se4 have 2 In at 2.61 to 2.63 Å (103 to 105° apart) and 3 K at 3.37 to 3.79 Å.", "Formation energy: −0.917 eV per atom, from bcc K (space group Im-3m), tetragonal In (space group I4/mmm) and trigonal Se (space group P3_121).", "Magnetism: no moments survive from a start with parallel spins.", "Band gap (PBE): 1.46 eV, direct, at Γ."]}, "run_times": {"this_calculation": ["The learned potential PET-MAD, first guess at the structure, which DFT may not use (32 atoms): 15 s on 4 vCPUs (AMD EPYC).", "PBE single point, 2 runs (32 atoms): 12 s (48 k-points) and 57 s (12 k-points, spin-polarised) on 16 vCPUs.", "PBE relaxation (32 atoms, 12 k-points, 8 steps): 28 s on 16 vCPUs (AMD EPYC).", "PBE single point with band energies (32 atoms, 12 k-points, bands at 36 k-points): 51 s on 16 vCPUs (AMD EPYC).", "PBE single point with band energies (32 atoms, 12 k-points, bands at 5 k-points): 17 s on 4 vCPUs (AMD EPYC).", "Together these used 42 vCPU-minutes."]}}